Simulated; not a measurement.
{"formula": "SrMoO3", "space_group": "C2/m", "property": "vacancy", "of": {"defect": "Sr vacancy", "charge": 0}, "method": {"name": "r²SCAN+U (U = 2.7 eV on Mo) supercell, relaxed in a fixed cell", "program": "dft", "known_error": ""}, "notes": ["Only the neutral defect was calculated, though in a crystal with a gap a charged one may cost less.", "The remaining notes are on the crystal's structure and ground state.", "The gap in r²SCAN+U may be too narrow, but a U on Mo or W can also open a gap in a crystal that is really a metal.", "r²SCAN+U can choose the wrong magnetic order, or give one to a crystal that really has none.", "With a U, an order of the d orbitals can distort a crystal far more than it really does."], "caution": "The crystal's structure or ground state is in some doubt; see the notes after the results.", "structure": {"cell": {"a": 7.874, "b": 8.086, "c": 5.596, "beta": 133.94}, "sites": [["Sr", "4i", 0.2489, 0, 0.4986], ["Mo", "4e", 0.25, 0.25, 0], ["O", "4g", 0, 0.2223, 0], ["O", "4h", 0, 0.2142, 0.5], ["O", "4i", 0.3062, 0, 0.0582]], "relaxed_in": "r²SCAN+U (U = 2.7 eV on Mo)", "starting_structure": "a calculated one from the Materials Project"}, "values": {"formation_energy_with_its_atom_put_in_its_element_eV": null, "element_as": null, "change_of_net_moment_muB": null}, "ground_state": {"method": "r²SCAN+U", "program": "dft", "energy_above_hull_meV_per_atom": 9, "magnetic_order": "antiferromagnetic"}, "notes_on_the_results": {"notes": ["Its energy isn't settled. The crystal itself has a lower form, into which the defect lets it relax. With the atom put back, the supercell of 80 atoms relaxes to 10 meV per atom under the crystal, or 0.76 eV in all. There O has moved furthest, by 0.22 Å, and to within 0.1 Å the space group is P2_1/m. In a supercell of 80 atoms that repeats every 11.2 Å, the calculation gave 5.30 eV for the vacancy, against fcc Sr (space group Fm-3m, ferromagnetic in r²SCAN, unlike the real metal; the moments lower that metal by about 8 meV per Sr atom). The vacancy is set against the supercell relaxed without it, which lies 0.76 eV under the undistorted crystal. A lone vacancy's energy in this crystal may be very different, so nothing here counts as a value. A learned potential (PET-OMat) finds the crystal itself ready to distort, as DFT does, so DFT started from the undistorted crystal. There was no general search for other minima, and one may be lower. Two further starting structures for DFT had a new bond between two of the vacancy's anions. One of those gave the lowest form, though those anions moved apart again. Its lead over the other forms may include the crystal's own gain.", "The remaining notes are on the crystal's structure and ground state.", "The crystal's relaxation began in space group Imma with 10 atoms in the primitive cell, and didn't keep that symmetry.", "The crystal lies 9 meV per atom above another structure of this formula, one from the Materials Project in space group P-1.", "Against the structure on which the magnetic orders were first compared, the lowest one's relaxation strains the crystal by up to 1.3% and shifts atoms by up to 0.09 Å."]}, "run_times": {"this_property": ["The learned potential PET-OMat, relaxations of a supercell with a vacancy (79 atoms, 1 defect position): 74 s on 16 vCPUs (AMD EPYC).", "r²SCAN+U relaxation in a fixed cell, 12 runs (2×2×2 k-mesh, spin-polarised): from 2.1 min (80 atoms, 7 steps) to 11 min (79 atoms, 21 steps) on 16 vCPUs, summing to 73 min.", "r²SCAN+U single point (20 atoms, 32 k-points, spin-polarised): 21 s on 4 vCPUs (AMD EPYC).", "r²SCAN+U single point, 5 runs (spin-polarised): from 18 s (20 atoms, 192 k-points) to 6.4 min (80 atoms, 48 k-points) on 16 vCPUs (AMD EPYC), summing to 23 min.", "Together these used 26 vCPU-hours.", "Its runs, timed or not, include those on the perfect crystal, but not any shared ones behind its element's energy."]}}